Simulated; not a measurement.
{"formula": "NaBr", "space_group": "Fm-3m", "property": "the electronic and static permittivities, Born charges and optical vibrations at Γ", "method": {"name": "the dielectric response, starting from the crystal as relaxed in HSE06+D3", "program": "our DFT code", "run_in": "HSE06+D3", "as_run": ["Our DFT code calculated the response to a field and the vibrations at Γ by perturbation theory in HSE06+D3, for the relaxed crystal."], "by_quantity": ["birefringence: HSE06+D3, of the electrons alone, at long wavelengths; in size", "refractive index: HSE06+D3, of the electrons alone, at long wavelengths"], "in_general": "Perturbation theory gives the electronic permittivity and, except in most magnets, the Born charges. Where it can't take the ground state's functional, another stands in. Harmonic vibrations give the ions' part. Against measurements, r²SCAN's electronic permittivity was typically 5% off (HSE06's 2%), at worst 31% high or 66% low, and the top frequency 3%. Across 120 crystals, r²SCAN's static permittivity was typically 4% off below 20, and 21% above. Our DFT code gives the electrons' response and force constants. A repeat uses VASP. Our own scripts take slopes where runs give only forces or Berry phases, impose symmetry and sum rules, find the modes, and apply Gonze and Lee's formulas."}, "notes": ["Our DFT code calculated the response to a field and the vibrations at Γ by perturbation theory in HSE06+D3, for the relaxed crystal."], "values": {"electronic_permittivity": 2.78, "static_permittivity": 5.6, "refractive_index": 1.668, "birefringence": 0, "lowest_optical_vibration_at_Γ_in_cm⁻¹": 155, "highest_vibration_at_Γ_without_the_longitudinal_shift_in_cm⁻¹": 155, "highest_vibration_at_Γ_with_the_longitudinal_shift_in_cm⁻¹": 221}, "structure": {"cell": {"a": 5.831}, "sites": [["Na", "4a", 0, 0, 0], ["Br", "4b", 0.5, 0.5, 0.5]], "relaxed_in": "HSE06+D3", "starting_structure": "a measured one from the Crystallography Open Database"}, "notes_on_the_results": {"notes": ["Electronic permittivity ε∞, with the ions held: 2.78. Well below the gap and above the vibrations, the mean gives a refractive index of 1.668.", "Born charges in e, as means over directions: Na +1.11, Br −1.11.", "Static permittivity, with the ions free and the cell held: 5.62. The ions' part comes from the vibration at 155 cm⁻¹, whose kinetic energy is 78% Na and 22% Br.", "Optical vibrations at Γ, without the longitudinal shift, in cm⁻¹: 155* (×3). Those marked * are infrared-active. With the field that a long polar wave brings, the highest frequency in any direction is 221 cm⁻¹."]}, "run_times": {"this_calculation": ["Our DFT code, HSE06+D3 DFPT Γ-point phonons with their ground state (2 atoms, 6×6×6 k-mesh): 11 s on 16 vCPUs (Intel Xeon).", "Our DFT code, HSE06 single point (2 atoms, 4×4×4 k-mesh): 2 s on 16 vCPUs (Intel Xeon).", "Our DFT code, HSE06 DFPT permittivity and Born charges with their ground state (2 atoms, 4×4×4 k-mesh, 4×4×4 k-mesh for the field's response in a reduced basis, 3×3×3 k-mesh for the exact exchange in that response): 13 s on 16 vCPUs (Intel Xeon).", "Together these used 6.9 vCPU-minutes."]}}